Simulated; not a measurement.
{"formula": "Na3Cr3GeO8", "space_group": "R-3m", "property": "magnetic ground state among collinear orders", "method": {"name": "r²SCAN+U (U = 1 eV on Cr)", "program": "dft", "known_error": "On oxides and halides with a U in our tests, it told rightly whether a magnet has a net moment or is an antiferromagnet in 158 of 184, missed measured ordered moments by 0.3 μB on average, and gave an order to 10 of 11 that really have none. Its competing phases and elements may have used any of our builds. Put on one zero, their energies agreed within 0.13 meV per atom in nine of ten, but about one magnetic run in fifty ended in another state."}, "notes": ["The moments are spins alone, and a site's is that within a sphere whose radius is about 0.4 of its atom's shortest bond.", "In our tests on oxides, the gap in r²SCAN with a U missed measured ones by 0.5 eV on average, and was about as often too wide as too narrow."], "caution": "Some of these results are doubtful; see the notes after them.", "structure": {"cell": {"a": 5.883, "c": 16.205}, "sites": [["Na", "9d", 0.5, 0, 0.5], ["Cr", "9e", 0.5, 0, 0], ["Ge", "3a", 0, 0, 0], ["O", "6c", 0, 0, 0.2681], ["O", "18h", 0.159, 0.841, 0.0628]], "relaxed_in": "r²SCAN+U (U = 1 eV on Cr)", "starting_structure": "a calculated one from the Alexandria database"}, "values": {"magnetic_order": "antiferromagnetic", "kind_of_order_is_decided_in_this_method": false, "net_moment_μB_per_formula_unit": 0.0, "site_moments_μB": {"Cr": [2.44, -2.44]}, "list_of_orders": [{"order": "the ground state's order (spins opposed in 2/3 of the Cr–Cr pairs at 2.95 Å, 1/3 at 5.11 Å and 1/3 at 5.65 Å)", "energy_meV_per_magnetic_atom": -18.2}, {"order": "spins opposed in 2/3 of the Cr–Cr pairs at 2.95 Å, 1/3 at 5.11 Å and 2/3 at 5.65 Å", "energy_meV_per_magnetic_atom": -18.2}, {"order": "spins opposed in 2/3 of the Cr–Cr pairs at 2.95 Å, 2/3 at 5.11 Å and 1/3 at 5.65 Å", "energy_meV_per_magnetic_atom": -17.7}, {"order": "spins opposed in 2/3 of the Cr–Cr pairs at 2.95 Å, 2/3 at 5.11 Å and 2/3 at 5.65 Å", "energy_meV_per_magnetic_atom": -17.6}, {"order": "parallel spins", "energy_meV_per_magnetic_atom": 0}]}, "ground_state": {"method": "r²SCAN+U", "program": "dft", "energy_above_hull_meV_per_atom": 0}, "notes_on_the_results": {"notes": ["By their coarse meshes of k-points, the list's energies can be several meV off.", "The magnetic order is undecided, since the lowest states are too close to rank with confidence. One of them has a net moment of 3.0 μB per formula unit, and the values are for another. Spins are opposed in 2/3 of the Cr–Cr pairs at 2.94 Å. The spins form (110) layers 1.5 Å apart, two up and two down.", "This is the lowest state found from eight collinear starts. The list's distances and energies, per Cr, are from rougher runs with fewer k-points, on the structure relaxed from parallel spins. With the two compared states relaxed and with the full k-points, this state lies 22 meV per Cr below parallel spins. In rougher runs, whose k-points may differ, another magnetic order lies only 0.6 meV per Cr above the one that is given, and has a gap in r²SCAN+U that is about 0.3 eV narrower. The list leaves out further states, from −12.1 up.", "By our own fit to the orders' energies, the Cr–Cr pairs at 2.95 Å favour opposed spins, yet this order has 1/3 of them parallel. So a non-collinear order, which this search leaves out, is likely to be lower on the undistorted crystal, although this order's distortion can make up for that.", "In its magnetic order, a distortion shifts atoms by up to 0.02 Å, which is averaged out in the structure that is given."]}}